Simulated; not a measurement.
{"material": "amorphous Dy₀.₆In₀.₄O₁.₅ on 4H-SiC", "family": "amorphous insulators on GaN and silicon carbide", "design": {"channel": "4H-SiC", "host": "Dy", "guest": "In", "share": 0.4, "nitrogen": 0}, "what": "one periodic stack of amorphous Dy₀.₆In₀.₄O₁.₅ and 4H-SiC(0001), with two interfaces", "formula": "Dy24In16C120H24O72Si120", "method": "Quenched from the melt with the learned potential PET-MAD, and partly relaxed in r²SCAN (our DFT code) with the channel's inner planes held. The barriers use this stack's line-up, HSE06 edges for the channel, and dielectric-dependent PBE0 edges for the vibrating glass. The channel is two mirrored halves, whose backs are capped with hydrogen and face each other across a gap.", "check_against_measurements": {"summary": "Barriers for holes were compared with 18 photoemission values from three groups, mostly of simple oxides on GaN. A change of insulator within one group's values was 0.63 eV off, against 1.03 eV for predicting no change, but among the metal oxides alone it was hardly better than predicting no change. Barriers for electrons failed the same check (1.6 eV off, no better than no change), and oxynitrides, the interface's own dipole and the other properties are unchecked.", "properties": {"barrier for holes": {"bar": "missed, with an error in a change of 0.63 eV, where 0.5 was allowed and predicting no change gives 1.03", "least_change_taken_as_resolved": "0.65 eV"}}, "failed": {"barrier for electrons": "an error in a change of 1.63 eV, against a bar of 0.50 and 1.60 for predicting no change"}}, "known_limit": "Against 12 measured cases on GaN and SiC, ten of this method's conduction edges were within about 0.8 eV, as often high as low. MgO's was about 3 eV too low, and that of an oxide of Al and Ti 1.5 eV too high. So a change in the barrier for electrons between insulators was no better than predicting none. Where our DFT code holds a lanthanide's 4f shell in the core, it uses pslibrary's PAW files with an added f projector. That projector was set by agreement with VASP, so a repeat in VASP isn't wholly independent.", "caveats": ["The learned potential treated Dy as Y. DFT has Dy with its 4f shell in the core, so the edges leave out any 4f levels.", "By our own rule, a cell is partly crystallised if its cations' strongest Bragg peak is over half a perfect crystal's. Glassy ones have 0.15 to 0.4 of it, and some lie between.", "The hybrid's gaps of these glasses can miss those of real films by about 2 eV either way. Silica's is 9.9 eV against a measured 8.9 (Afanas'ev and Stesmans, 2000), and MgO's barriers on GaN are 2.3 eV for holes and 0.1 for electrons, against a measured 1.2 and 2.8 (Supardan and colleagues, 2019)."], "quench_ps": 13.8, "partly_crystallised": false, "strongest_bragg_peak_of_the_cations": 0.419, "barriers_ev": {"electrons": -1.225, "holes": 2.162}, "r2scan_gap_at_one_k_point_ev": 1.247, "largest_force_left_ev_angstrom": 0.188, "structure_from_learned_potential": {"lattice_angstrom": [[9.228, 5.328, 0.0], [-9.228, 5.328, 0.0], [0.0, 0.0, 45.377]], "sites_fractional": [["Si", 0.002, 0.5049, 0.6044], ["Si", 0.1716, 0.8356, 0.6042], ["Si", 0.005, 0.9998, 0.6054], ["Si", 0.1706, 0.332, 0.6031], ["Si", 0.3347, 0.6662, 0.6033], ["Si", 0.3363, 0.1668, 0.6044], ["Si", 0.4982, 0.498, 0.6053], ["Si", 0.6733, 0.8358, 0.6055], ["Si", 0.5025, 0.9991, 0.6037], ["Si", 0.6685, 0.333, 0.6053], ["Si", 0.8341, 0.6661, 0.6048], ["Si", 0.8371, 0.1674, 0.6057], ["C", 0.1689, 0.6686, 0.5899], ["C", 0.3367, 0.0013, 0.5903], ["C", 0.1698, 0.1654, 0.5901], ["C", 0.3353, 0.4999, 0.5898], ["C", 0.504, 0.8334, 0.5905], ["C", 0.5023, 0.3336, 0.5909], ["C", 0.667, 0.6659, 0.5914], ["C", 0.8383, 0.0021, 0.5911], ["C", 0.67, 0.1673, 0.5912], ["C", 0.8335, 0.4995, 0.5906], ["C", 0.0022, 0.8323, 0.5909], ["C", 0.0022, 0.3353, 0.5913], ["Si", 0.1668, 0.667, 0.5485], ["Si", 0.3337, 0.0002, 0.5485], ["Si", 0.1671, 0.1661, 0.5486], ["Si", 0.3339, 0.5, 0.5484], ["Si", 0.5009, 0.8333, 0.5487], ["Si", 0.5004, 0.3335, 0.5489], ["Si", 0.6664, 0.6664, 0.5492], ["Si", 0.8342, 0.0005, 0.5491], ["Si", 0.6675, 0.1669, 0.549], ["Si", 0.8331, 0.4998, 0.5488], ["Si", 0.0001, 0.8331, 0.549], ["Si", 1.0, 0.3335, 0.549], ["C", 0.1667, 0.5, 0.5347], ["C", 0.3333, 0.8333, 0.5347], ["C", 0.1667, 1.0, 0.5347], ["C", 0.3333, 0.3333, 0.5347], ["C", 0.5, 0.6667, 0.5347], ["C", 0.5, 0.1667, 0.5347], ["C", 0.6667, 0.5, 0.5347], ["C", 0.8333, 0.8333, 0.5347], ["C", 0.6667, 1.0, 0.5347], ["C", 0.8333, 0.3333, 0.5347], ["C", 0.0, 0.6667, 0.5347], ["C", 0.0, 0.1667, 0.5347], ["Si", 0.1667, 0.5, 0.4929], ["Si", 0.3333, 0.8333, 0.4929], ["Si", 0.1667, 1.0, 0.4929], ["Si", 0.3333, 0.3333, 0.4929], ["Si", 0.5, 0.6667, 0.4929], ["Si", 0.5, 0.1667, 0.4929], ["Si", 0.6667, 0.5, 0.4929], ["Si", 0.8333, 0.8333, 0.4929], ["Si", 0.6667, 1.0, 0.4929], ["Si", 0.8333, 0.3333, 0.4929], ["Si", 0.0, 0.6667, 0.4929], ["Si", 0.0, 0.1667, 0.4929], ["C", 0.1667, 0.6667, 0.479], ["C", 0.3333, 0.0, 0.479], ["C", 0.1667, 0.1667, 0.479], ["C", 0.3333, 0.5, 0.479], ["C", 0.5, 0.8333, 0.479], ["C", 0.5, 0.3333, 0.479], ["C", 0.6667, 0.6667, 0.479], ["C", 0.8333, 0.0, 0.479], ["C", 0.6667, 0.1667, 0.479], ["C", 0.8333, 0.5, 0.479], ["C", 0.0, 0.8333, 0.479], ["C", 0.0, 0.3333, 0.479], ["Si", 0.1667, 0.6667, 0.4374], ["Si", 0.3333, 0.0, 0.4374], ["Si", 0.1667, 0.1667, 0.4374], ["Si", 0.3333, 0.5, 0.4374], ["Si", 0.5, 0.8333, 0.4374], ["Si", 0.5, 0.3333, 0.4374], ["Si", 0.6667, 0.6667, 0.4374], ["Si", 0.8333, 0.0, 0.4374], ["Si", 0.6667, 0.1667, 0.4374], ["Si", 0.8333, 0.5, 0.4374], ["Si", 0.0, 0.8333, 0.4374], ["Si", 0.0, 0.3333, 0.4374], ["C", 1.0, 0.5, 0.4237], ["C", 0.1667, 0.8333, 0.4237], ["C", 0.0, 0.0, 0.4237], ["C", 0.1667, 0.3333, 0.4237], ["C", 0.3333, 0.6667, 0.4237], ["C", 0.3333, 0.1667, 0.4237], ["C", 0.5, 0.5, 0.4237], ["C", 0.6667, 0.8333, 0.4237], ["C", 0.5, 1.0, 0.4237], ["C", 0.6667, 0.3333, 0.4237], ["C", 0.8333, 0.6667, 0.4237], ["C", 0.8333, 0.1667, 0.4237], ["Si", 1.0, 0.5, 0.382], ["Si", 0.1667, 0.8333, 0.382], ["Si", 0.0, 0.0, 0.382], ["Si", 0.1667, 0.3333, 0.382], ["Si", 0.3333, 0.6667, 0.382], ["Si", 0.3333, 0.1667, 0.382], ["Si", 0.5, 0.5, 0.382], ["Si", 0.6667, 0.8333, 0.382], ["Si", 0.5, 1.0, 0.382], ["Si", 0.6667, 0.3333, 0.382], ["Si", 0.8333, 0.6667, 0.382], ["Si", 0.8333, 0.1667, 0.382], ["C", 0.1667, 0.6667, 0.3681], ["C", 0.3333, 0.0, 0.3681], ["C", 0.1667, 0.1667, 0.3681], ["C", 0.3333, 0.5, 0.3681], ["C", 0.5, 0.8333, 0.3681], ["C", 0.5, 0.3333, 0.3681], ["C", 0.6667, 0.6667, 0.3681], ["C", 0.8333, 0.0, 0.3681], ["C", 0.6667, 0.1667, 0.3681], ["C", 0.8333, 0.5, 0.3681], ["C", 0.0, 0.8333, 0.3681], ["C", 0.0, 0.3333, 0.3681], ["H", 0.1667, 0.6667, 0.3445], ["H", 0.3333, 0.0, 0.3445], ["H", 0.1667, 0.1667, 0.3445], ["H", 0.3333, 0.5, 0.3445], ["H", 0.5, 0.8333, 0.3445], ["H", 0.5, 0.3333, 0.3445], ["H", 0.6667, 0.6667, 0.3445], ["H", 0.8333, 0.0, 0.3445], ["H", 0.6667, 0.1667, 0.3445], ["H", 0.8333, 0.5, 0.3445], ["H", 0.0, 0.8333, 0.3445], ["H", 0.0, 0.3333, 0.3445], ["Si", 0.9988, 0.5074, 0.0006], ["Si", 0.1701, 0.8382, 0.0005], ["Si", 0.0013, 0.0045, 0.0006], ["Si", 0.1644, 0.3417, 0.9991], ["Si", 0.3344, 0.673, 0.997], ["Si", 0.3345, 0.1731, 0.001], ["Si", 0.495, 0.4996, 0.9999], ["Si", 0.6647, 0.8328, 0.999], ["Si", 0.5031, 0.0039, 0.9999], ["Si", 0.6671, 0.3405, 0.9998], ["Si", 0.8336, 0.6698, 0.0002], ["Si", 0.8333, 0.1711, 0.9996], ["C", 0.1693, 0.6715, 0.0136], ["C", 0.3364, 0.0052, 0.0137], ["C", 0.1667, 0.1737, 0.0134], ["C", 0.3308, 0.5051, 0.0129], ["C", 0.5006, 0.8362, 0.0129], ["C", 0.4998, 0.3368, 0.0145], ["C", 0.6651, 0.668, 0.0134], ["C", 0.8319, 0.0017, 0.0131], ["C", 0.6673, 0.171, 0.0134], ["C", 0.8327, 0.5048, 0.0146], ["C", 0.0016, 0.8373, 0.0137], ["C", 0.9986, 0.3378, 0.0134], ["Si", 0.1677, 0.6674, 0.0551], ["Si", 0.3342, 0.0009, 0.0555], ["Si", 0.1668, 0.1684, 0.0554], ["Si", 0.3325, 0.5011, 0.0549], ["Si", 0.4999, 0.8333, 0.0549], ["Si", 0.5002, 0.3341, 0.0556], ["Si", 0.6663, 0.6669, 0.0551], ["Si", 0.8326, 1.0, 0.0551], ["Si", 0.6668, 0.1674, 0.0552], ["Si", 0.833, 0.5008, 0.0557], ["Si", 0.0001, 0.8336, 0.0554], ["Si", 0.9999, 0.3341, 0.0553], ["C", 0.1667, 0.5, 0.0692], ["C", 0.3333, 0.8333, 0.0692], ["C", 0.1667, 1.0, 0.0692], ["C", 0.3333, 0.3333, 0.0692], ["C", 0.5, 0.6667, 0.0692], ["C", 0.5, 0.1667, 0.0692], ["C", 0.6667, 0.5, 0.0692], ["C", 0.8333, 0.8333, 0.0692], ["C", 0.6667, 1.0, 0.0692], ["C", 0.8333, 0.3333, 0.0692], ["C", 0.0, 0.6667, 0.0692], ["C", 0.0, 0.1667, 0.0692], ["Si", 0.1667, 0.5, 0.111], ["Si", 0.3333, 0.8333, 0.111], ["Si", 0.1667, 1.0, 0.111], ["Si", 0.3333, 0.3333, 0.111], ["Si", 0.5, 0.6667, 0.111], ["Si", 0.5, 0.1667, 0.111], ["Si", 0.6667, 0.5, 0.111], ["Si", 0.8333, 0.8333, 0.111], ["Si", 0.6667, 1.0, 0.111], ["Si", 0.8333, 0.3333, 0.111], ["Si", 0.0, 0.6667, 0.111], ["Si", 0.0, 0.1667, 0.111], ["C", 0.1667, 0.6667, 0.1249], ["C", 0.3333, 0.0, 0.1249], ["C", 0.1667, 0.1667, 0.1249], ["C", 0.3333, 0.5, 0.1249], ["C", 0.5, 0.8333, 0.1249], ["C", 0.5, 0.3333, 0.1249], ["C", 0.6667, 0.6667, 0.1249], ["C", 0.8333, 0.0, 0.1249], ["C", 0.6667, 0.1667, 0.1249], ["C", 0.8333, 0.5, 0.1249], ["C", 0.0, 0.8333, 0.1249], ["C", 0.0, 0.3333, 0.1249], ["Si", 0.1667, 0.6667, 0.1665], ["Si", 0.3333, 0.0, 0.1665], ["Si", 0.1667, 0.1667, 0.1665], ["Si", 0.3333, 0.5, 0.1665], ["Si", 0.5, 0.8333, 0.1665], ["Si", 0.5, 0.3333, 0.1665], ["Si", 0.6667, 0.6667, 0.1665], ["Si", 0.8333, 0.0, 0.1665], ["Si", 0.6667, 0.1667, 0.1665], ["Si", 0.8333, 0.5, 0.1665], ["Si", 0.0, 0.8333, 0.1665], ["Si", 0.0, 0.3333, 0.1665], ["C", 1.0, 0.5, 0.1802], ["C", 0.1667, 0.8333, 0.1802], ["C", 0.0, 0.0, 0.1802], ["C", 0.1667, 0.3333, 0.1802], ["C", 0.3333, 0.6667, 0.1802], ["C", 0.3333, 0.1667, 0.1802], ["C", 0.5, 0.5, 0.1802], ["C", 0.6667, 0.8333, 0.1802], ["C", 0.5, 1.0, 0.1802], ["C", 0.6667, 0.3333, 0.1802], ["C", 0.8333, 0.6667, 0.1802], ["C", 0.8333, 0.1667, 0.1802], ["Si", 1.0, 0.5, 0.2219], ["Si", 0.1667, 0.8333, 0.2219], ["Si", 0.0, 0.0, 0.2219], ["Si", 0.1667, 0.3333, 0.2219], ["Si", 0.3333, 0.6667, 0.2219], ["Si", 0.3333, 0.1667, 0.2219], ["Si", 0.5, 0.5, 0.2219], ["Si", 0.6667, 0.8333, 0.2219], ["Si", 0.5, 1.0, 0.2219], ["Si", 0.6667, 0.3333, 0.2219], ["Si", 0.8333, 0.6667, 0.2219], ["Si", 0.8333, 0.1667, 0.2219], ["C", 0.1667, 0.6667, 0.2358], ["C", 0.3333, 0.0, 0.2358], ["C", 0.1667, 0.1667, 0.2358], ["C", 0.3333, 0.5, 0.2358], ["C", 0.5, 0.8333, 0.2358], ["C", 0.5, 0.3333, 0.2358], ["C", 0.6667, 0.6667, 0.2358], ["C", 0.8333, 0.0, 0.2358], ["C", 0.6667, 0.1667, 0.2358], ["C", 0.8333, 0.5, 0.2358], ["C", 0.0, 0.8333, 0.2358], ["C", 0.0, 0.3333, 0.2358], ["H", 0.1667, 0.6667, 0.2594], ["H", 0.3333, 0.0, 0.2594], ["H", 0.1667, 0.1667, 0.2594], ["H", 0.3333, 0.5, 0.2594], ["H", 0.5, 0.8333, 0.2594], ["H", 0.5, 0.3333, 0.2594], ["H", 0.6667, 0.6667, 0.2594], ["H", 0.8333, 0.0, 0.2594], ["H", 0.6667, 0.1667, 0.2594], ["H", 0.8333, 0.5, 0.2594], ["H", 0.0, 0.8333, 0.2594], ["H", 0.0, 0.3333, 0.2594], ["O", 0.648, 0.2689, 0.8558], ["Dy", 0.0872, 0.0215, 0.8704], ["In", 0.4878, 0.8204, 0.9285], ["O", 0.5011, 0.9957, 0.6402], ["In", 0.8553, 0.4825, 0.8719], ["O", 0.9953, 0.522, 0.9653], ["O", 0.4844, 0.4905, 0.9646], ["Dy", 0.0258, 0.4515, 0.809], ["O", 0.6816, 0.8431, 0.6415], ["O", 0.6456, 0.8131, 0.7117], ["O", 0.8548, 0.8222, 0.9104], ["O", 0.2021, 0.9076, 0.7748], ["Dy", 0.63, 0.9954, 0.7371], ["In", 0.3408, 0.0001, 0.6698], ["In", 0.4523, 0.0789, 0.8724], ["O", 0.0253, 0.5361, 0.7003], ["O", 0.0939, 0.0254, 0.8199], ["Dy", 0.8591, 0.1909, 0.8716], ["O", 0.6178, 0.6188, 0.838], ["O", 0.1771, 0.3298, 0.6391], ["O", 0.5022, 0.1848, 0.9128], ["O", 0.0275, 0.1809, 0.9058], ["Dy", 0.9023, 0.0588, 0.805], ["In", 0.3429, 0.0153, 0.9375], ["O", 0.1632, 0.6976, 0.8172], ["O", 0.6809, 0.0307, 0.9082], ["O", 0.6166, 0.9517, 0.8047], ["Dy", 0.0247, 0.2694, 0.7399], ["O", 0.669, 0.3334, 0.642], ["O", 0.8276, 0.6527, 0.7051], ["O", 0.4252, 0.7855, 0.7513], ["Dy", 0.1874, 0.702, 0.8664], ["O", 0.3657, 0.6245, 0.8084], ["O", 0.3611, 0.8773, 0.8983], ["O", 0.3308, 0.6459, 0.696], ["In", 0.7064, 0.2034, 0.6731], ["O", 0.8597, 0.5363, 0.8254], ["O", 0.3291, 0.173, 0.9647], ["O", 0.4116, 0.0265, 0.8266], ["O", 0.123, 0.2794, 0.6941], ["Dy", 0.3719, 0.8459, 0.7934], ["O", 0.8565, 0.9833, 0.8571], ["O", 0.0029, 0.4586, 0.7587], ["O", 0.9002, 0.6691, 0.7643], ["O", 0.6922, 0.3658, 0.768], ["O", 0.4878, 0.4846, 0.6417], ["Dy", 0.0123, 0.764, 0.9303], ["Dy", 0.6473, 0.6003, 0.934], ["O", 0.3389, 0.6833, 0.961], ["Dy", 0.9345, 0.0709, 0.6767], ["O", 0.8256, 0.1634, 0.7065], ["Dy", 0.7038, 0.5391, 0.7943], ["Dy", 0.2015, 0.6584, 0.7328], ["O", 0.1923, 0.842, 0.7051], ["O", 0.1815, 0.8425, 0.6407], ["O", 0.6619, 0.8259, 0.9621], ["In", 0.8557, 0.495, 0.7337], ["In", 0.1737, 0.1837, 0.9383], ["O", 0.5081, 0.0049, 0.9626], ["Dy", 0.0104, 0.7026, 0.6726], ["Dy", 0.5067, 0.2601, 0.7356], ["O", 0.2958, 0.2045, 0.7605], ["Dy", 0.5087, 0.8177, 0.6689], ["O", 0.5266, 0.0174, 0.695], ["Dy", 0.5195, 0.3884, 0.8586], ["Dy", 0.6386, 0.1842, 0.8055], ["O", 0.005, 0.0114, 0.9644], ["Dy", 0.1534, 0.4832, 0.6681], ["In", 0.3006, 0.1157, 0.8019], ["O", 0.0361, 0.4529, 0.8592], ["O", 0.8427, 0.0526, 0.7592], ["In", 0.462, 0.6092, 0.7261], ["O", 0.0626, 0.6151, 0.9071], ["O", 0.3321, 0.1426, 0.7007], ["O", 0.3397, 0.1637, 0.6411], ["O", 0.3224, 0.1847, 0.8656], ["O", 0.9974, 0.9841, 0.7177], ["O", 0.0133, 0.0012, 0.6411], ["Dy", 0.8194, 0.8049, 0.7403], ["O", 0.7048, 0.5348, 0.8902], ["O", 0.2546, 0.4732, 0.7449], ["In", 0.3111, 0.2981, 0.6721], ["O", 0.4739, 0.3405, 0.8106], ["O", 0.8399, 0.1693, 0.6426], ["O", 0.8362, 0.6751, 0.964], ["O", 0.179, 0.8484, 0.9644], ["In", 0.0464, 0.4327, 0.9318], ["In", 0.1859, 0.9991, 0.7335], ["O", 0.8325, 0.171, 0.9632], ["O", 0.832, 0.6595, 0.641], ["O", 0.5482, 0.6943, 0.9033], ["O", 0.8134, 0.8132, 0.7958], ["O", 0.4763, 0.4405, 0.7039], ["O", 0.689, 0.3489, 0.7032], ["O", 0.5103, 0.0834, 0.764], ["O", 0.5677, 0.5965, 0.7656], ["O", 0.3312, 0.6621, 0.6393], ["O", 0.1637, 0.002, 0.9157], ["Dy", 0.8366, 0.9958, 0.9333], ["O", 0.1536, 0.344, 0.9616], ["In", 0.5903, 0.7453, 0.8038], ["In", 0.7234, 0.7623, 0.8724], ["Dy", 0.3257, 0.4225, 0.785], ["O", 0.8525, 0.3348, 0.9071], ["O", 0.0938, 0.2895, 0.7924], ["O", 0.8469, 0.2241, 0.8232], ["In", 0.6816, 0.2063, 0.9359], ["Dy", 0.6601, 0.5048, 0.6722], ["Dy", 0.0193, 0.7878, 0.8085], ["O", 0.0071, 0.5224, 0.6405], ["O", 0.0571, 0.8048, 0.8621], ["O", 0.6679, 0.349, 0.9643]]}, "structure_after_r2scan": {"lattice_angstrom": [[9.228, 5.328, 0.0], [-9.228, 5.328, 0.0], [0.0, 0.0, 45.377]], "sites_fractional": [["Si", 0.0002, 0.5014, 0.6034], ["Si", 0.1672, 0.8304, 0.604], ["Si", 0.0061, 0.9987, 0.6048], ["Si", 0.1745, 0.3288, 0.6026], ["Si", 0.3289, 0.6601, 0.6029], ["Si", 0.3369, 0.1636, 0.6049], ["Si", 0.5006, 0.5015, 0.6052], ["Si", 0.6741, 0.8353, 0.6054], ["Si", 0.5022, 0.9958, 0.6037], ["Si", 0.6682, 0.3287, 0.6048], ["Si", 0.8312, 0.662, 0.6051], ["Si", 0.8385, 0.1657, 0.6056], ["C", 0.1664, 0.6659, 0.5893], ["C", 0.3356, 0.9974, 0.5907], ["C", 0.1711, 0.1623, 0.5897], ["C", 0.3355, 0.4982, 0.5893], ["C", 0.502, 0.8292, 0.5911], ["C", 0.5021, 0.3328, 0.5915], ["C", 0.6683, 0.6669, 0.591], ["C", 0.8386, 0.0008, 0.591], ["C", 0.6699, 0.1636, 0.591], ["C", 0.8319, 0.4966, 0.5903], ["C", 0.9997, 0.8293, 0.591], ["C", 0.0042, 0.333, 0.5914], ["Si", 0.1663, 0.6667, 0.5482], ["Si", 0.3334, 0.9996, 0.5487], ["Si", 0.1676, 0.1656, 0.5484], ["Si", 0.3341, 0.4998, 0.5482], ["Si", 0.5006, 0.8323, 0.5489], ["Si", 0.5002, 0.3334, 0.5492], ["Si", 0.6669, 0.6668, 0.5491], ["Si", 0.8342, 0.0001, 0.5491], ["Si", 0.6675, 0.1662, 0.5489], ["Si", 0.8327, 0.4995, 0.5487], ["Si", 0.9995, 0.8323, 0.549], ["Si", 0.0005, 0.3331, 0.549], ["C", 0.1667, 0.5, 0.5347], ["C", 0.3333, 0.8333, 0.5347], ["C", 0.1667, 1.0, 0.5347], ["C", 0.3333, 0.3333, 0.5347], ["C", 0.5, 0.6667, 0.5347], ["C", 0.5, 0.1667, 0.5347], ["C", 0.6667, 0.5, 0.5347], ["C", 0.8333, 0.8333, 0.5347], ["C", 0.6667, 1.0, 0.5347], ["C", 0.8333, 0.3333, 0.5347], ["C", 0.0, 0.6667, 0.5347], ["C", 0.0, 0.1667, 0.5347], ["Si", 0.1667, 0.5, 0.4929], ["Si", 0.3333, 0.8333, 0.4929], ["Si", 0.1667, 1.0, 0.4929], ["Si", 0.3333, 0.3333, 0.4929], ["Si", 0.5, 0.6667, 0.4929], ["Si", 0.5, 0.1667, 0.4929], ["Si", 0.6667, 0.5, 0.4929], ["Si", 0.8333, 0.8333, 0.4929], ["Si", 0.6667, 1.0, 0.4929], ["Si", 0.8333, 0.3333, 0.4929], ["Si", 0.0, 0.6667, 0.4929], ["Si", 0.0, 0.1667, 0.4929], ["C", 0.1667, 0.6667, 0.479], ["C", 0.3333, 0.0, 0.479], ["C", 0.1667, 0.1667, 0.479], ["C", 0.3333, 0.5, 0.479], ["C", 0.5, 0.8333, 0.479], ["C", 0.5, 0.3333, 0.479], ["C", 0.6667, 0.6667, 0.479], ["C", 0.8333, 0.0, 0.479], ["C", 0.6667, 0.1667, 0.479], ["C", 0.8333, 0.5, 0.479], ["C", 0.0, 0.8333, 0.479], ["C", 0.0, 0.3333, 0.479], ["Si", 0.1667, 0.6667, 0.4374], ["Si", 0.3333, 0.0, 0.4374], ["Si", 0.1667, 0.1667, 0.4374], ["Si", 0.3333, 0.5, 0.4374], ["Si", 0.5, 0.8333, 0.4374], ["Si", 0.5, 0.3333, 0.4374], ["Si", 0.6667, 0.6667, 0.4374], ["Si", 0.8333, 0.0, 0.4374], ["Si", 0.6667, 0.1667, 0.4374], ["Si", 0.8333, 0.5, 0.4374], ["Si", 0.0, 0.8333, 0.4374], ["Si", 0.0, 0.3333, 0.4374], ["C", 1.0, 0.5, 0.4237], ["C", 0.1667, 0.8333, 0.4237], ["C", 0.0, 0.0, 0.4237], ["C", 0.1667, 0.3333, 0.4237], ["C", 0.3333, 0.6667, 0.4237], ["C", 0.3333, 0.1667, 0.4237], ["C", 0.5, 0.5, 0.4237], ["C", 0.6667, 0.8333, 0.4237], ["C", 0.5, 1.0, 0.4237], ["C", 0.6667, 0.3333, 0.4237], ["C", 0.8333, 0.6667, 0.4237], ["C", 0.8333, 0.1667, 0.4237], ["Si", 1.0, 0.5, 0.382], ["Si", 0.1667, 0.8333, 0.382], ["Si", 0.0, 0.0, 0.382], ["Si", 0.1667, 0.3333, 0.382], ["Si", 0.3333, 0.6667, 0.382], ["Si", 0.3333, 0.1667, 0.382], ["Si", 0.5, 0.5, 0.382], ["Si", 0.6667, 0.8333, 0.382], ["Si", 0.5, 1.0, 0.382], ["Si", 0.6667, 0.3333, 0.382], ["Si", 0.8333, 0.6667, 0.382], ["Si", 0.8333, 0.1667, 0.382], ["C", 0.1667, 0.6667, 0.3681], ["C", 0.3333, 0.0, 0.3681], ["C", 0.1667, 0.1667, 0.3681], ["C", 0.3333, 0.5, 0.3681], ["C", 0.5, 0.8333, 0.3681], ["C", 0.5, 0.3333, 0.3681], ["C", 0.6667, 0.6667, 0.3681], ["C", 0.8333, 0.0, 0.3681], ["C", 0.6667, 0.1667, 0.3681], ["C", 0.8333, 0.5, 0.3681], ["C", 0.0, 0.8333, 0.3681], ["C", 0.0, 0.3333, 0.3681], ["H", 0.1667, 0.6667, 0.3445], ["H", 0.3333, 0.0, 0.3445], ["H", 0.1667, 0.1667, 0.3445], ["H", 0.3333, 0.5, 0.3445], ["H", 0.5, 0.8333, 0.3445], ["H", 0.5, 0.3333, 0.3445], ["H", 0.6667, 0.6667, 0.3445], ["H", 0.8333, 0.0, 0.3445], ["H", 0.6667, 0.1667, 0.3445], ["H", 0.8333, 0.5, 0.3445], ["H", 0.0, 0.8333, 0.3445], ["H", 0.0, 0.3333, 0.3445], ["Si", 0.9978, 0.5066, 0.9999], ["Si", 0.1668, 0.8349, 0.0015], ["Si", 0.9942, 0.9987, 0.0003], ["Si", 0.1627, 0.337, 0.9983], ["Si", 0.3318, 0.6697, 0.9976], ["Si", 0.33, 0.1707, 0.0005], ["Si", 0.4937, 0.4997, 0.9994], ["Si", 0.6618, 0.8341, 0.9998], ["Si", 0.4994, 0.0001, 0.0006], ["Si", 0.664, 0.3355, 0.9987], ["Si", 0.8302, 0.6679, 0.9997], ["Si", 0.8332, 0.1702, 0.9988], ["C", 0.1665, 0.6685, 0.0139], ["C", 0.3335, 0.004, 0.0137], ["C", 0.1622, 0.169, 0.0129], ["C", 0.3286, 0.5015, 0.0127], ["C", 0.4966, 0.8336, 0.0137], ["C", 0.4979, 0.3346, 0.0135], ["C", 0.6635, 0.6676, 0.0132], ["C", 0.83, 0.0018, 0.0134], ["C", 0.6659, 0.1689, 0.0128], ["C", 0.8296, 0.5015, 0.0135], ["C", 0.9978, 0.834, 0.0137], ["C", 0.9983, 0.3375, 0.0127], ["Si", 0.167, 0.6666, 0.0554], ["Si", 0.3338, 0.0009, 0.0556], ["Si", 0.1659, 0.1676, 0.0552], ["Si", 0.332, 0.5003, 0.0548], ["Si", 0.499, 0.8328, 0.0553], ["Si", 0.5, 0.3336, 0.0552], ["Si", 0.6661, 0.6666, 0.0551], ["Si", 0.8325, 0.0004, 0.0552], ["Si", 0.6668, 0.1671, 0.0551], ["Si", 0.8323, 0.5001, 0.0553], ["Si", 0.9991, 0.8329, 0.0555], ["Si", 0.0, 0.3341, 0.055], ["C", 0.1667, 0.5, 0.0692], ["C", 0.3333, 0.8333, 0.0692], ["C", 0.1667, 1.0, 0.0692], ["C", 0.3333, 0.3333, 0.0692], ["C", 0.5, 0.6667, 0.0692], ["C", 0.5, 0.1667, 0.0692], ["C", 0.6667, 0.5, 0.0692], ["C", 0.8333, 0.8333, 0.0692], ["C", 0.6667, 1.0, 0.0692], ["C", 0.8333, 0.3333, 0.0692], ["C", 0.0, 0.6667, 0.0692], ["C", 0.0, 0.1667, 0.0692], ["Si", 0.1667, 0.5, 0.111], ["Si", 0.3333, 0.8333, 0.111], ["Si", 0.1667, 1.0, 0.111], ["Si", 0.3333, 0.3333, 0.111], ["Si", 0.5, 0.6667, 0.111], ["Si", 0.5, 0.1667, 0.111], ["Si", 0.6667, 0.5, 0.111], ["Si", 0.8333, 0.8333, 0.111], ["Si", 0.6667, 1.0, 0.111], ["Si", 0.8333, 0.3333, 0.111], ["Si", 0.0, 0.6667, 0.111], ["Si", 0.0, 0.1667, 0.111], ["C", 0.1667, 0.6667, 0.1249], ["C", 0.3333, 0.0, 0.1249], ["C", 0.1667, 0.1667, 0.1249], ["C", 0.3333, 0.5, 0.1249], ["C", 0.5, 0.8333, 0.1249], ["C", 0.5, 0.3333, 0.1249], ["C", 0.6667, 0.6667, 0.1249], ["C", 0.8333, 0.0, 0.1249], ["C", 0.6667, 0.1667, 0.1249], ["C", 0.8333, 0.5, 0.1249], ["C", 0.0, 0.8333, 0.1249], ["C", 0.0, 0.3333, 0.1249], ["Si", 0.1667, 0.6667, 0.1665], ["Si", 0.3333, 0.0, 0.1665], ["Si", 0.1667, 0.1667, 0.1665], ["Si", 0.3333, 0.5, 0.1665], ["Si", 0.5, 0.8333, 0.1665], ["Si", 0.5, 0.3333, 0.1665], ["Si", 0.6667, 0.6667, 0.1665], ["Si", 0.8333, 0.0, 0.1665], ["Si", 0.6667, 0.1667, 0.1665], ["Si", 0.8333, 0.5, 0.1665], ["Si", 0.0, 0.8333, 0.1665], ["Si", 0.0, 0.3333, 0.1665], ["C", 1.0, 0.5, 0.1802], ["C", 0.1667, 0.8333, 0.1802], ["C", 0.0, 0.0, 0.1802], ["C", 0.1667, 0.3333, 0.1802], ["C", 0.3333, 0.6667, 0.1802], ["C", 0.3333, 0.1667, 0.1802], ["C", 0.5, 0.5, 0.1802], ["C", 0.6667, 0.8333, 0.1802], ["C", 0.5, 1.0, 0.1802], ["C", 0.6667, 0.3333, 0.1802], ["C", 0.8333, 0.6667, 0.1802], ["C", 0.8333, 0.1667, 0.1802], ["Si", 1.0, 0.5, 0.2219], ["Si", 0.1667, 0.8333, 0.2219], ["Si", 0.0, 0.0, 0.2219], ["Si", 0.1667, 0.3333, 0.2219], ["Si", 0.3333, 0.6667, 0.2219], ["Si", 0.3333, 0.1667, 0.2219], ["Si", 0.5, 0.5, 0.2219], ["Si", 0.6667, 0.8333, 0.2219], ["Si", 0.5, 1.0, 0.2219], ["Si", 0.6667, 0.3333, 0.2219], ["Si", 0.8333, 0.6667, 0.2219], ["Si", 0.8333, 0.1667, 0.2219], ["C", 0.1667, 0.6667, 0.2358], ["C", 0.3333, 0.0, 0.2358], ["C", 0.1667, 0.1667, 0.2358], ["C", 0.3333, 0.5, 0.2358], ["C", 0.5, 0.8333, 0.2358], ["C", 0.5, 0.3333, 0.2358], ["C", 0.6667, 0.6667, 0.2358], ["C", 0.8333, 0.0, 0.2358], ["C", 0.6667, 0.1667, 0.2358], ["C", 0.8333, 0.5, 0.2358], ["C", 0.0, 0.8333, 0.2358], ["C", 0.0, 0.3333, 0.2358], ["H", 0.1667, 0.6667, 0.2594], ["H", 0.3333, 0.0, 0.2594], ["H", 0.1667, 0.1667, 0.2594], ["H", 0.3333, 0.5, 0.2594], ["H", 0.5, 0.8333, 0.2594], ["H", 0.5, 0.3333, 0.2594], ["H", 0.6667, 0.6667, 0.2594], ["H", 0.8333, 0.0, 0.2594], ["H", 0.6667, 0.1667, 0.2594], ["H", 0.8333, 0.5, 0.2594], ["H", 0.0, 0.8333, 0.2594], ["H", 0.0, 0.3333, 0.2594], ["O", 0.6231, 0.1959, 0.8548], ["Dy", 0.0615, 0.9579, 0.8701], ["In", 0.4821, 0.7862, 0.9289], ["O", 0.5035, 0.9886, 0.6404], ["In", 0.85, 0.4444, 0.8718], ["O", 0.9967, 0.5228, 0.9639], ["O", 0.4839, 0.4908, 0.964], ["Dy", 0.9915, 0.3883, 0.8064], ["O", 0.6861, 0.849, 0.6421], ["O", 0.62, 0.7559, 0.7101], ["O", 0.8795, 0.7777, 0.9039], ["O", 0.1743, 0.8502, 0.7739], ["Dy", 0.6028, 0.9385, 0.7359], ["In", 0.3286, 0.9642, 0.6691], ["In", 0.4246, 0.0138, 0.8719], ["O", 0.9947, 0.4871, 0.699], ["O", 0.0656, 0.9678, 0.819], ["Dy", 0.8335, 0.1393, 0.8708], ["O", 0.5866, 0.5568, 0.8388], ["O", 0.1907, 0.3223, 0.6383], ["O", 0.4906, 0.1464, 0.9107], ["O", 0.9997, 0.1262, 0.904], ["Dy", 0.8749, 0.9998, 0.8041], ["In", 0.3359, 0.0089, 0.9402], ["O", 0.1332, 0.6321, 0.8136], ["O", 0.6671, 0.99, 0.9092], ["O", 0.5909, 0.8926, 0.8024], ["Dy", 0.9932, 0.2104, 0.7379], ["O", 0.6681, 0.3194, 0.6414], ["O", 0.8007, 0.601, 0.7046], ["O", 0.3986, 0.7263, 0.7496], ["Dy", 0.1739, 0.642, 0.8626], ["O", 0.3403, 0.568, 0.8081], ["O", 0.3515, 0.8128, 0.8937], ["O", 0.3014, 0.5876, 0.6948], ["In", 0.6818, 0.1602, 0.6712], ["O", 0.8288, 0.4788, 0.8257], ["O", 0.3197, 0.1695, 0.9638], ["O", 0.3846, 0.9633, 0.8252], ["O", 0.0808, 0.2248, 0.692], ["Dy", 0.3452, 0.7871, 0.7914], ["O", 0.8305, 0.9273, 0.8572], ["O", 0.9726, 0.397, 0.7563], ["O", 0.8724, 0.611, 0.7636], ["O", 0.6692, 0.3073, 0.7675], ["O", 0.4992, 0.5082, 0.6412], ["Dy", 0.0193, 0.7226, 0.9312], ["Dy", 0.6458, 0.5193, 0.9355], ["O", 0.3315, 0.6751, 0.9616], ["Dy", 0.8873, 0.0065, 0.6746], ["O", 0.7912, 0.1079, 0.7059], ["Dy", 0.6778, 0.4819, 0.7931], ["Dy", 0.1719, 0.6017, 0.7312], ["O", 0.1719, 0.7891, 0.7052], ["O", 0.165, 0.8259, 0.6407], ["O", 0.6563, 0.8366, 0.9639], ["In", 0.8267, 0.4392, 0.7318], ["In", 0.1461, 0.1516, 0.9376], ["O", 0.5006, 0.9975, 0.9634], ["Dy", 0.9915, 0.6684, 0.6723], ["Dy", 0.48, 0.2051, 0.7355], ["O", 0.2681, 0.1479, 0.7604], ["Dy", 0.4883, 0.7671, 0.6683], ["O", 0.4985, 0.9565, 0.6944], ["Dy", 0.5046, 0.3204, 0.8569], ["Dy", 0.6093, 0.1225, 0.8046], ["O", 0.9842, 0.9927, 0.964], ["Dy", 0.1219, 0.4394, 0.6658], ["In", 0.2738, 0.0561, 0.8017], ["O", 0.014, 0.3954, 0.8569], ["O", 0.8187, 0.9864, 0.7574], ["In", 0.4324, 0.552, 0.7253], ["O", 0.0452, 0.5647, 0.9047], ["O", 0.3038, 0.0901, 0.701], ["O", 0.3424, 0.1526, 0.6416], ["O", 0.2996, 0.1221, 0.8635], ["O", 0.9694, 0.9208, 0.7139], ["O", 0.0183, 0.0034, 0.6405], ["Dy", 0.7929, 0.7511, 0.7393], ["O", 0.684, 0.4781, 0.8882], ["O", 0.2259, 0.4128, 0.7444], ["In", 0.2686, 0.241, 0.6739], ["O", 0.4549, 0.2791, 0.8093], ["O", 0.8446, 0.1664, 0.6426], ["O", 0.831, 0.6681, 0.9628], ["O", 0.175, 0.8393, 0.9654], ["In", 0.0104, 0.3844, 0.9347], ["In", 0.1572, 0.9421, 0.7327], ["O", 0.84, 0.1801, 0.9622], ["O", 0.8212, 0.6476, 0.6414], ["O", 0.5952, 0.6861, 0.9109], ["O", 0.7851, 0.7514, 0.7963], ["O", 0.4462, 0.3864, 0.7023], ["O", 0.6548, 0.2937, 0.7021], ["O", 0.4812, 0.0244, 0.7627], ["O", 0.5389, 0.5376, 0.765], ["O", 0.3098, 0.6453, 0.6387], ["O", 0.1552, 0.9686, 0.9161], ["Dy", 0.8131, 0.9166, 0.9285], ["O", 0.1487, 0.3291, 0.9605], ["In", 0.5634, 0.6849, 0.8042], ["In", 0.7119, 0.6991, 0.8718], ["Dy", 0.2951, 0.3621, 0.7841], ["O", 0.8328, 0.2921, 0.9058], ["O", 0.0631, 0.2307, 0.7912], ["O", 0.8189, 0.1634, 0.8215], ["In", 0.6675, 0.1655, 0.9354], ["Dy", 0.6356, 0.4674, 0.6708], ["Dy", 0.9948, 0.7305, 0.8071], ["O", 0.0002, 0.5127, 0.6395], ["O", 0.0498, 0.7503, 0.8585], ["O", 0.6628, 0.3381, 0.9621]]}, "definitions": "The barrier for holes is the channel's valence edge less the insulator's, and that for electrons is the insulator's conduction edge less the channel's. By our own rule, the glass's valence edge passes over one filled level for every 20 anions, which in oxides usually puts it 0.2 to 0.7 eV under the highest, and with nitrogen can put it further. Its conduction edge passes over up to as many empty levels that are spread over fewer than ten atoms.", "run_times": ["r²SCAN and HSE06 on the channel's crystal in our DFT code (8 atoms): 8 s on 16 vCPUs (Intel Xeon).", "melt, quench and vibrations of the glass with PET-MAD, 6 runs (105 atoms): 1,919 to 2,367 s each on 4 vCPUs (AMD EPYC).", "r²SCAN relaxation of the glass in our DFT code, 6 runs (105 atoms): 134 to 602 s each on 16 vCPUs (AMD EPYC, Intel Xeon).", "levels of the glass in our DFT code, once with HSE06 and twice with dielectric-dependent PBE0, 6 runs (105 atoms): 254 to 641 s each on 16 vCPUs (AMD EPYC, Intel Xeon).", "melt and quench of the insulator on the channel with PET-MAD, 10 runs (280 atoms): 1,009 to 1,487 s each on 16 vCPUs (AMD EPYC).", "r²SCAN relaxation of the stack in our DFT code, 10 runs (376 atoms): 245 to 602 s each on 16 vCPUs (AMD EPYC, Intel Xeon)."]}